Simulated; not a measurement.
{"formula": "Pd3P2S8", "space_group": "P-3m1", "property": "point defect", "of": {"defect": "N on S's site", "site": ["S", "6i", 0.1794, 0.8206, 0.1872]}, "method": {"name": "HSE06 supercell at one k-point, with the atoms held where r²SCAN+rVV10 left them after a search in PBEsol, and corrected for its size", "program": "VASP 6.6.1, with our DFT code for the band gap and the permittivities, and pydefect 0.10.1 for the correction", "known_error": "Only two deep acceptors' levels were checked, which were 0.06 and 0.13 eV deeper than measured."}, "notes": ["Only the nearest neighbours are listed, so longer bonds may be left out.", "In such a compound of Pd, HSE06's gap may be too wide as well as too narrow, and the levels' depths err with it.", "The remaining notes are on the crystal's structure and ground state.", "The gap in r²SCAN+rVV10 is typically 20 to 30% too narrow, by our tests."], "caution": "Some of these results are doubtful; see the notes after them.", "values": {"host_band_gap_eV": 2.6, "stable_charges": [0, -1], "transition_levels": [{"charges": "0/-1", "above_valence_band_eV": 1.13, "below_conduction_band_eV": 1.47}]}, "structure": {"cell": {"a": 6.882, "c": 7.242}, "sites": [["Pd", "3e", 0.5, 0, 0], ["P", "2d", "1/3", "2/3", 0.3333], ["S", "2d", "1/3", "2/3", 0.5972], ["S", "6i", 0.1794, 0.8206, 0.1872]], "relaxed_in": "r²SCAN+rVV10", "starting_structure": "a measured one from the Crystallography Open Database"}, "ground_state": {"method": "r²SCAN+rVV10", "program": "our DFT code", "energy_above_hull_meV_per_atom": 0, "magnetic_order": "none"}, "notes_on_the_results": {"notes": ["Charges from +1 to −1 were calculated, in a supercell of 52 atoms whose images lie 10.0 Å apart. There, at one mean-value k-point, away from Γ, VASP relaxed eight defect structures with PBEsol, and then, with r²SCAN+rVV10, the best at each charge that the defect held. A relaxation stops, often at its first step in the second functional, once it is predicted to gain under 4 meV more in the first or 8 meV in the second, and that gain is counted. One that runs out of steps may have up to 50 meV left. The size correction (after Kumagai and Oba) uses a static permittivity of 6.9 to 8.1 by axis. Of two sites it is on the one that is lowest at a charge of −1, by 0.52 eV in PBEsol. Its other charges were started only there, and on another site its levels may differ.", "VASP then ran HSE06 on four of the defect's structures and on the perfect cell, with the atoms held. Those are the states that were stable in r²SCAN or might become so, and the hybrid hasn't tested any other charge. The valence-band top is the perfect cell's highest level, moved by r²SCAN's step from its k-point to the true top, and the gap of 2.6 eV is HSE06's by our DFT code.", "As the Fermi level rises through the gap, the defect's charge goes from 0 to −1. (0/−1) lies 1.13 eV above the valence-band top and 1.47 eV below the conduction-band bottom. No positive state was found to be stable in the gap (though the crossing (+1/0) lies only 0.17 eV inside the valence band).", "Counting from the valence-band top, the study from r²SCAN+rVV10's energies, in the same gap, has (+1/0) at 0.28 eV; (0/−1) at 1.17 eV.", "At a charge of −1, it has 1 P at 1.63 Å and 2 Pd at 2.09 Å, where S had 1 P at 2.12 Å and 2 Pd at 2.35 Å, and lies 0.4 Å off the site. At a charge of 0, with one unpaired electron and 52% of the atoms' spin on one N, it has 1 P at 1.66 Å and 2 Pd at 2.02 Å, where S had 1 P at 2.12 Å and 2 Pd at 2.35 Å, and lies 0.6 Å off the site.", "At a charge of 0, HSE06 leaves a force of 0.7 eV/Å, net of any in the perfect cell, on an atom, so that state might gain up to some tenths of an eV by relaxing."]}, "run_times": {"this_property": ["Our DFT code, r²SCAN single point, 2 runs (13 atoms): 10 s (48 k-points) and 12 s (144 k-points) on 4 vCPUs (AMD EPYC).", "Our DFT code, r²SCAN single point with band energies, 3 runs (13 atoms): from 9 s (48 k-points, bands at 19 k-points) to 13 s (48 k-points, bands at 40 k-points) on 4 vCPUs (AMD EPYC), summing to 33 s.", "Our DFT code, HSE06 single point (13 atoms, 48 k-points): 34 s on 16 vCPUs (AMD EPYC).", "Our DFT code, r²SCAN DFPT Γ-point phonons, permittivity and Born charges with their ground state (13 atoms, 4×4×4 k-mesh, further k-points of its own for the field's response): 40 s on 16 vCPUs (AMD EPYC).", "pydefect, finite-size charge corrections, 14 runs: 2 to 3 s each on 4 vCPUs, summing to 30 s.", "Its runs, timed or not, include those on the perfect crystal, and the semilocal search for the defect's structures."]}}